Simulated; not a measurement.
{"material": "amorphous SiO₂/largely crystalline HfO₂ with an oxide layer of 75% Ac and 25% Y", "family": "dipole layers between amorphous silica and largely crystalline hafnia", "design": {"dopant": "Y", "codopant": "Ac", "share": 75}, "added_cations_1e14_per_cm2": {"Ac": 5.44, "Y": 1.81}, "method": "Learned potentials made this structure. NEP89 quenched the two films, and PET-MAD relaxed them, and then, with every mass set to 25 u, melted the middle of the stack at 5000 K, held it at 3200 K for 4.5 ps, cooled it to 1400 K in 9 ps and then to 100 K, and relaxed it. r²SCAN at 500 eV (PAW, Γ point, dipole correction) then relaxed it for up to 12 steps, towards 0.12 eV/Å. Atoms tagged 0 stayed where the potentials put them, and those tagged 2 moved as one body. The undoped stacks' and crystalline oxides' values were calculated beforehand in the DFT code, with the same PAW files. A threshold shift is the vacuum step of a blank, which is the same stack with a layer of HfO₂, less this stack's.", "check_against_measurements": "This method missed its check: for six elements, differences between mean shifts were 0.32 V off, where 0.25 was allowed and predicting no change gives 0.44. That supports a large change's direction, and not its size. The other quantities are unchecked. No measured shift was compared for Ac. Measured with Y alone, in other stacks: −0.14 V for 0.1 nm of its oxide, and −0.22 V for 0.7 nm (Zheng et al., IEEE Transactions on Electron Devices, 2022).", "limits": "There is no silicon channel, gate metal or fixed charge, and the layer was put at the interface by hand. The potentials have no explicit long-range electrostatics. PET-MAD's energies favour large dipoles more than r²SCAN's do, so it probably exaggerates differences between layers. The slab's free faces can set its gap. The melt's height is fixed by an assumed volume for each oxide, which the added thickness mostly repeats.", "note": "This is one small glass. Its step scatters from glass to glass by 0.6 to 1.2 V, depending on the layer, so only the mean of many is a prediction. A state's shares are as the DFT code divides it among the atoms, and another division would give other shares.", "zero_of_the_shifts": "The blank only adds HfO₂ to HfO₂, which should shift nothing, yet its vacuum step lies 0.26 ± 0.05 V from that of the stack with no layer, for an unknown cause. So the zero of these shifts is unsure by about that much, and those from the blank were mostly more negative than the measured ones.", "threshold_shift_of_all_cells_V": {"mean": -0.555, "standard_error": 0.07, "cells": 128, "mean_from_the_stack_with_no_layer": -0.291}, "r2SCAN": {"vacuum_step_hafnia_less_silica_eV": -2.416, "slab_gap_eV": 3.622, "highest_filled_state_shares": {"O": 0.94, "Si": 0.02, "Hf": 0.01, "Ac": 0.03, "Y": 0.0}, "lowest_empty_state_shares": {"O": 0.41, "Si": 0.0, "Hf": 0.59, "Ac": 0.0, "Y": 0.0}, "threshold_shift_V": 0.922, "largest_force_left_eV_per_angstrom": 0.071, "dopants": {"Ac": {"effective_coordination_number": 5.21, "oxygen_bond_angstrom": 2.503, "share_of_its_oxygens_on_Si": 0.46, "share_of_its_oxygens_on_Hf": 0.5}, "Y": {"effective_coordination_number": 5.52, "oxygen_bond_angstrom": 2.314, "share_of_its_oxygens_on_Si": 0.5, "share_of_its_oxygens_on_Hf": 0.33}}, "Si_O_Si_bridges": 43, "oxygens_on_one_Si": 11, "O_O_bonds": 0}, "HSE06_on_that_structure": {"vacuum_step_hafnia_less_silica_eV": -2.616, "slab_gap_eV": 4.591}, "structure_from_the_learned_potentials": {"cell_angstrom": [10.5, 10.5, 30.0], "elements": "O Si Si O O Si Si O O Si O O Si O O O O O Si O O O O O O O O O Si O O Si O O O Si Si O O O Si O O O Si O O Si O O Si Si Si O Si O O O O Si O O Si Si Si O Si Si O O O O Hf Hf O Hf Hf O O O Hf Hf O O O O O O O O O O Hf O O O Hf Hf Hf O O O O O O Hf O Hf O O O O O O O O O Hf Hf Hf O O O Hf O O O Hf O O Hf Hf Hf O O Hf O O Hf O O Hf O Hf O O Ac O Y Y Ac O Ac O O O O O Ac Ac O O O Ac", "tags": "10001011111010010011000010101010111011110000100001011100011010100010011012111211221212221212222112122111222112121122222121111112121121222211112211111111111111111111", "positions_angstrom": [[10.451, 0.109, 10.102], [2.773, 7.508, 6.256], [5.548, 6.995, 7.06], [3.584, 1.217, 8.001], [2.608, 1.795, 10.41], [3.217, 6.475, 8.767], [10.422, 4.878, 10.694], [2.636, 3.14, 12.826], [4.348, 10.377, 10.416], [4.823, 9.946, 11.943], [8.302, 2.515, 9.407], [2.497, 7.604, 7.856], [2.453, 3.579, 14.414], [8.548, 8.969, 6.098], [0.393, 4.509, 6.835], [0.769, 1.377, 12.218], [6.854, 7.806, 7.572], [10.115, 5.268, 9.198], [3.909, 1.242, 9.62], [3.355, 4.942, 14.539], [9.142, 8.653, 8.669], [6.147, 5.694, 6.299], [2.276, 0.732, 5.869], [8.913, 0.657, 7.636], [1.065, 3.786, 10.922], [10.33, 0.14, 5.491], [0.918, 3.961, 14.782], [8.212, 4.478, 7.542], [0.139, 10.456, 11.712], [4.796, 1.503, 5.719], [9.116, 4.233, 11.416], [2.027, 4.667, 6.789], [2.811, 6.857, 10.314], [9.075, 10.327, 12.224], [5.15, 2.22, 9.969], [0.05, 9.358, 9.089], [5.34, 3.817, 9.737], [3.12, 2.417, 15.3], [6.402, 10.354, 12.299], [2.198, 7.059, 12.667], [6.69, 4.342, 6.999], [7.545, 0.778, 5.375], [4.416, 7.71, 6.104], [2.776, 3.269, 6.379], [7.711, 0.444, 11.566], [5.593, 3.934, 8.142], [2.401, 5.958, 5.821], [9.656, 5.201, 7.65], [9.346, 6.672, 7.04], [7.691, 2.053, 11.875], [8.824, 0.057, 6.104], [1.788, 2.5, 11.593], [1.5, 7.504, 11.209], [0.813, 8.202, 9.894], [1.202, 10.078, 6.196], [2.55, 5.073, 8.277], [4.798, 6.534, 8.421], [0.259, 6.285, 11.449], [4.201, 4.669, 10.398], [6.364, 1.635, 6.132], [6.709, 4.229, 10.536], [6.475, 1.238, 7.714], [7.955, 3.262, 10.822], [3.366, 1.736, 6.486], [7.773, 1.135, 8.698], [0.888, 9.844, 7.787], [7.072, 4.516, 14.747], [8.456, 7.984, 7.364], [6.737, 3.186, 5.887], [6.543, 4.949, 13.318], [7.534, 0.154, 9.972], [1.851, 8.677, 5.603], [4.475, 3.239, 20.494], [4.512, 2.225, 24.199], [9.678, 9.73, 16.964], [7.987, 3.161, 20.276], [1.022, 9.155, 20.529], [2.761, 1.077, 24.623], [5.921, 6.712, 17.36], [4.746, 6.954, 19.948], [2.759, 10.143, 23.096], [6.265, 10.141, 23.094], [4.496, 4.528, 18.923], [4.512, 3.478, 22.617], [6.578, 10.436, 16.427], [6.264, 8.768, 24.564], [9.762, 8.767, 24.575], [8.023, 8.73, 22.613], [7.871, 9.881, 18.842], [2.76, 6.329, 24.624], [6.326, 4.569, 20.88], [4.512, 0.754, 22.808], [9.76, 4.888, 23.1], [8.012, 6.006, 22.804], [6.263, 1.076, 24.622], [2.81, 10.001, 21.038], [8.128, 8.822, 20.531], [4.512, 7.476, 24.196], [4.4, 5.997, 16.019], [1.004, 8.73, 22.613], [8.014, 3.48, 22.615], [9.692, 10.086, 20.962], [6.265, 9.566, 20.982], [0.941, 7.77, 14.935], [1.011, 0.757, 22.807], [2.758, 4.889, 23.102], [4.51, 6.003, 22.809], [0.974, 3.435, 20.508], [6.112, 2.085, 20.113], [6.263, 3.518, 24.57], [10.492, 2.046, 17.25], [8.014, 0.757, 22.804], [7.688, 7.086, 19.577], [9.712, 6.684, 17.463], [1.011, 3.479, 22.62], [2.758, 8.769, 24.564], [6.262, 6.328, 24.623], [8.014, 2.224, 24.198], [6.262, 4.89, 23.099], [6.185, 5.782, 19.099], [4.513, 8.728, 22.613], [4.946, 1.874, 17.274], [2.335, 7.827, 19.678], [6.181, 0.747, 18.26], [5.817, 4.57, 15.8], [9.886, 2.241, 20.079], [9.629, 4.639, 20.946], [8.013, 7.476, 24.195], [4.653, 10.023, 18.81], [9.758, 3.516, 24.574], [9.645, 0.639, 18.382], [2.926, 5.933, 19.312], [1.008, 7.477, 24.197], [2.819, 4.722, 21.011], [9.759, 6.324, 24.625], [9.762, 10.138, 23.098], [9.762, 1.073, 24.625], [1.009, 6.004, 22.809], [4.408, 8.909, 20.408], [2.672, 2.419, 19.913], [2.605, 9.914, 16.006], [9.6, 6.014, 19.284], [2.762, 3.518, 24.575], [1.011, 2.223, 24.202], [7.976, 2.004, 18.304], [4.585, 8.386, 12.143], [7.753, 8.323, 16.768], [7.568, 2.932, 15.05], [2.794, 8.864, 13.962], [8.902, 3.43, 16.73], [2.569, 1.324, 17.389], [10.074, 7.708, 20.202], [1.22, 8.309, 17.101], [8.412, 5.32, 15.303], [4.376, 7.488, 14.836], [8.046, 4.578, 18.751], [0.974, 10.318, 18.893], [4.049, 0.172, 13.194], [4.484, 5.999, 12.322], [0.038, 5.978, 13.959], [2.901, 6.257, 17.348], [1.073, 9.18, 12.154], [0.991, 5.009, 19.164], [5.451, 1.526, 14.893]]}, "structure_after_r2SCAN": {"cell_angstrom": [10.5, 10.5, 30.0], "elements": "O Si Si O O Si Si O O Si O O Si O O O O O Si O O O O O O O O O Si O O Si O O O Si Si O O O Si O O O Si O O Si O O Si Si Si O Si O O O O Si O O Si Si Si O Si Si O O O O Hf Hf O Hf Hf O O O Hf Hf O O O O O O O O O O Hf O O O Hf Hf Hf O O O O O O Hf O Hf O O O O O O O O O Hf Hf Hf O O O Hf O O O Hf O O Hf Hf Hf O O Hf O O Hf O O Hf O Hf O O Ac O Y Y Ac O Ac O O O O O Ac Ac O O O Ac", "tags": "10001011111010010011000010101010111011110000100001011100011010100010011012111211221212221212222112122111222112121122222121111112121121222211112211111111111111111111", "positions_angstrom": [[10.425, 0.11, 10.095], [2.773, 7.508, 6.256], [5.548, 6.995, 7.06], [3.584, 1.217, 8.001], [2.59, 1.758, 10.416], [3.217, 6.475, 8.767], [10.402, 4.852, 10.683], [2.578, 3.155, 12.801], [4.346, 10.358, 10.378], [4.771, 9.947, 11.922], [8.295, 2.514, 9.407], [2.497, 7.604, 7.856], [2.307, 3.591, 14.382], [8.548, 8.969, 6.098], [0.393, 4.509, 6.835], [0.71, 1.389, 12.206], [6.854, 7.806, 7.572], [10.115, 5.268, 9.198], [3.899, 1.234, 9.618], [3.149, 4.99, 14.525], [9.142, 8.653, 8.669], [6.147, 5.694, 6.299], [2.276, 0.732, 5.869], [8.913, 0.657, 7.636], [1.03, 3.74, 10.85], [10.33, 0.14, 5.491], [0.76, 3.916, 14.718], [8.212, 4.478, 7.542], [0.095, 10.463, 11.708], [4.796, 1.503, 5.719], [9.094, 4.222, 11.414], [2.027, 4.667, 6.789], [2.793, 6.863, 10.308], [9.028, 10.31, 12.217], [5.125, 2.224, 9.982], [0.05, 9.358, 9.089], [5.318, 3.819, 9.731], [2.994, 2.459, 15.289], [6.359, 10.33, 12.284], [2.135, 7.068, 12.666], [6.69, 4.342, 6.999], [7.545, 0.778, 5.375], [4.416, 7.71, 6.104], [2.776, 3.269, 6.379], [7.666, 0.438, 11.558], [5.593, 3.934, 8.142], [2.401, 5.958, 5.821], [9.656, 5.201, 7.65], [9.346, 6.672, 7.04], [7.655, 2.045, 11.868], [8.824, 0.057, 6.104], [1.752, 2.483, 11.57], [1.475, 7.49, 11.199], [0.795, 8.194, 9.892], [1.202, 10.078, 6.196], [2.55, 5.073, 8.277], [4.798, 6.534, 8.421], [0.241, 6.256, 11.431], [4.16, 4.677, 10.345], [6.364, 1.635, 6.132], [6.684, 4.226, 10.535], [6.475, 1.238, 7.714], [7.927, 3.257, 10.82], [3.366, 1.736, 6.486], [7.773, 1.135, 8.698], [0.888, 9.844, 7.787], [6.952, 4.516, 14.744], [8.456, 7.984, 7.364], [6.737, 3.186, 5.887], [6.487, 4.956, 13.298], [7.516, 0.15, 9.962], [1.851, 8.677, 5.603], [4.288, 3.223, 20.467], [4.304, 2.18, 24.189], [9.494, 9.757, 16.895], [7.789, 3.123, 20.236], [0.814, 9.137, 20.506], [2.553, 1.032, 24.614], [5.782, 6.665, 17.346], [4.546, 6.946, 19.909], [2.551, 10.098, 23.086], [6.056, 10.096, 23.084], [4.303, 4.514, 18.921], [4.304, 3.433, 22.608], [6.402, 10.419, 16.432], [6.056, 8.723, 24.554], [9.554, 8.722, 24.566], [7.815, 8.685, 22.603], [7.697, 9.82, 18.818], [2.552, 6.284, 24.615], [6.114, 4.534, 20.883], [4.304, 0.708, 22.799], [9.551, 4.842, 23.09], [7.803, 5.961, 22.795], [6.055, 1.031, 24.612], [2.602, 9.966, 21.043], [7.926, 8.798, 20.503], [4.303, 7.431, 24.186], [4.244, 5.981, 15.989], [0.796, 8.685, 22.603], [7.806, 3.435, 22.606], [9.487, 10.062, 20.976], [6.059, 9.547, 20.985], [0.823, 7.826, 14.884], [0.803, 0.712, 22.797], [2.55, 4.844, 23.093], [4.302, 5.958, 22.8], [0.772, 3.425, 20.481], [5.924, 2.062, 20.117], [6.055, 3.473, 24.561], [10.334, 2.054, 17.28], [7.806, 0.712, 22.794], [7.487, 7.027, 19.648], [9.539, 6.735, 17.498], [0.802, 3.433, 22.61], [2.549, 8.724, 24.554], [6.053, 6.283, 24.613], [7.806, 2.178, 24.188], [6.053, 4.845, 23.09], [5.997, 5.767, 19.084], [4.305, 8.683, 22.603], [4.789, 1.893, 17.314], [2.125, 7.8, 19.675], [6.0, 0.713, 18.236], [5.647, 4.534, 15.741], [9.685, 2.232, 20.096], [9.444, 4.628, 20.957], [7.805, 7.431, 24.186], [4.459, 9.998, 18.806], [9.549, 3.47, 24.564], [9.454, 0.609, 18.328], [2.732, 5.917, 19.285], [0.8, 7.432, 24.187], [2.612, 4.708, 21.011], [9.55, 6.279, 24.615], [9.554, 10.093, 23.088], [9.553, 1.028, 24.615], [0.801, 5.959, 22.799], [4.199, 8.891, 20.378], [2.474, 2.413, 19.906], [2.505, 9.928, 15.971], [9.396, 6.016, 19.287], [2.553, 3.473, 24.565], [0.803, 2.178, 24.192], [7.793, 1.975, 18.304], [4.52, 8.398, 12.156], [7.6, 8.295, 16.627], [7.46, 2.938, 15.046], [2.709, 8.884, 13.944], [8.774, 3.442, 16.702], [2.392, 1.343, 17.354], [9.86, 7.692, 20.241], [1.086, 8.327, 17.066], [8.262, 5.341, 15.343], [4.296, 7.482, 14.843], [7.868, 4.556, 18.739], [0.764, 10.289, 18.877], [3.971, 0.205, 13.132], [4.412, 5.987, 12.315], [-0.062, 5.994, 13.928], [2.746, 6.248, 17.339], [1.031, 9.197, 12.144], [0.787, 4.986, 19.142], [5.3, 1.55, 14.88]]}, "run_times": ["melt and quench of 2 cells with the learned potential PET-MAD, 64 runs (164 atoms): 2,298 to 8,428 s each on 4 vCPUs (AMD EPYC, Intel Xeon).", "r²SCAN relaxation, 128 runs (164 atoms): 363 to 3,059 s each on 16 vCPUs (AMD EPYC, Intel Xeon).", "HSE06 single point, 4 runs (164 atoms): 1,008 to 1,417 s each on 16 vCPUs (AMD EPYC, Intel Xeon)."]}